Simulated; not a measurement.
{"formula": "CaFeSi2O6", "space_group": "C2/c", "property": "a first look at the mean thermal expansion and, from orthorhombic up, each axis's", "method": {"name": "quasi-harmonic phonons in a learned potential, starting from the crystal as relaxed in r²SCAN+U (U = 2.5 eV on Fe)", "program": "the learned potential PET-OMat", "settings": {"potential": "PET-OMat"}, "run_in": "PET-OMat", "by_quantity": ["bulk modulus: PET-OMat, Reuss's bound at 300 K, on a structure that the potential relaxed and DFT didn't", "Grüneisen parameter: PET-OMat, quasi-harmonic to first order, on a structure that the potential relaxed and DFT didn't, at 300 K", "heat capacity: PET-OMat, quasi-harmonic to first order, at constant pressure, on a structure that the potential relaxed and DFT didn't, at 300 K", "linear thermal expansion: PET-OMat, quasi-harmonic to first order, on a structure that the potential relaxed and DFT didn't, at 300 K; a mean over directions", "mean linear thermal expansion: PET-OMat, quasi-harmonic to first order, on a structure that the potential relaxed and DFT didn't; a mean over directions"], "in_general": "The potential, not DFT, relaxes the crystal, whose phonons are calculated with it pulled and pushed. Grüneisen's relation gives the expansion, at the volume of 0 K. A potential's phonons can change erratically with strain. Which axis expands most is often wrong. The potential gives the forces and stresses. Our own scripts relax the crystal and take its compliance and force constants by finite differences, phonopy interpolates those, and the scripts sum over the modes.", "caveats": ["This first-order formula was chosen here over the full quasi-harmonic one because it matched measured expansions better, and this crystal may have been among those compared."]}, "values": {"mean_linear_thermal_expansion_at_300_K_by_a_learned_potential_in_10⁻⁶/K": 10.5, "mean_linear_thermal_expansion_from_300_to_1000_K_by_a_learned_potential_in_10⁻⁶/K": 11.8, "mean_Grüneisen_parameter_at_300_K_by_a_learned_potential": 1.05, "thermal_pressure_coefficient_at_300_K_by_a_learned_potential_in_MPa/K": 2.58, "Reuss_bulk_modulus_at_300_K_by_a_learned_potential_in_GPa": "77.1 (and 87.5 at 0 K without vibrations)", "heat_capacity_at_constant_pressure_at_300_K_by_a_learned_potential_in_J/(K·mol_of_atoms)": 17.7, "thermal_expansion_along_a_at_300_K_by_a_learned_potential_in_10⁻⁶/K": null, "thermal_expansion_along_b_at_300_K_by_a_learned_potential_in_10⁻⁶/K": null, "thermal_expansion_along_c_at_300_K_by_a_learned_potential_in_10⁻⁶/K": null}, "structure": {"cell": {"a": 9.85, "b": 9.031, "c": 5.256, "beta": 104.67}, "sites": [["Ca", "4e", 0, 0.1999, 0.25], ["Fe", "4e", 0, 0.5911, 0.25], ["Si", "8f", 0.2118, 0.0927, 0.7658], ["O", "8f", 0.1199, 0.4085, 0.1545], ["O", "8f", 0.1359, 0.2461, 0.6751], ["O", "8f", 0.15, 0.0199, 0.0061]], "relaxed_in": "r²SCAN+U (U = 2.5 eV on Fe)", "starting_structure": "a measured one from the Crystallography Open Database"}, "notes_on_the_results": {"notes": ["Thermal expansion, quasi-harmonic to first order, in the learned potential PET-OMat, which learned PBE. The potential itself relaxed the crystal, to 11.78 Å³ per atom, and every value here is for that structure, which DFT didn't relax. The phonons are on a dense mesh, with the crystal pulled and pushed a little. This tool gives the axes only where the symmetry is clearly orthorhombic or higher. It leaves out electrons, spins, defects, melting and other changes of phase, and any anharmonicity beyond the modes' shift with strain. PET-OMat learned the oxides and fluorides of Fe with a Hubbard U. PET-OMat takes no spins as input, and learned mostly from parallel ones.", "At 300 K the mean linear coefficient is 10.5 × 10⁻⁶/K. The mean coefficient is 6.0 at 100 K, 9.2 at 200 K, 11.2 at 400 K, 11.6 at 500 K, 12.0 at 700 K, 12.3 at 1000 K and 12.4 at 1300 K, and averages 11.8 from 300 to 1000 K. The modes and the stiffness are kept as at 0 K, so a real crystal's coefficient usually rises further when hot.", "At 300 K the coefficient is the mean Grüneisen parameter, 1.05, times the heat capacity, 2.46 J/(K cm³), over three times the bulk modulus, 81.8 GPa by Reuss's bound, all at the volume that zero-point motion gives at 0 K. The first two multiply to the thermal pressure coefficient, by which the pressure rises at fixed volume: 2.58 MPa/K.", "The lowest third of the modes, at 164 cm⁻¹ on average and with 40% of their kinetic energy on O, have a Grüneisen parameter of 1.64, and add 7.3 × 10⁻⁶/K to the mean coefficient. For the middle third (347 cm⁻¹, 73% on O) those are 0.66 and 2.5, and for the highest (779 cm⁻¹, 66% on O) 0.39 and 0.7.", "Zero-point motion changes the static crystal's volume by +0.74%, and warming to 300 K by a further +0.62%. That takes the bulk modulus from the static crystal's 87.5 GPa to 77.1. The heat capacity at 300 K is 17.6 J/(K·mol of atoms) at constant volume, and 17.7 at constant pressure."]}, "run_times": {"this_calculation": ["The learned potential PET-OMat, relaxation (20 atoms): 12 s on 4 vCPUs (AMD EPYC).", "The learned potential PET-OMat, relaxation, and quasi-harmonic phonons in supercells (20-atom unit cell): 80 s on 4 vCPUs (AMD EPYC).", "Together these used 6.1 vCPU-minutes."]}}